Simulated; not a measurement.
{"step": "cyclo[CCH2CHCHCCH2CHCH]* → cyclo[CCH2CHCHCCHCHCH]* + H*", "face": "Rh(100)", "about": "Part of a network of reactions for the thermal atomic layer deposition of Rh on itself. The slab was cut from the crystal at rev-vdW-DF2's lattice (a = 3.811 Å), and is 7.6 Å thick, with its lowest 60% of atoms held. In rev-vdW-DF2 its surface energy is 14% above that of the lowest face that was tried, (111). In rev-vdW-DF2's tests of this slab with Cl, CO and an adatom, a finer k-mesh than the energies' moved an energy of adsorption by up to 0.01 eV (0.6%), a wider cell (where the site was the same) by 0.007 eV (0.4%), and more held layers by 0.02 eV (1.1%), where the percentages are of those energies' mean size.", "method": "Plane-wave PAW DFT in our DFT code. rev-vdW-DF2 made the structures and vibrations, from starts that learned potentials proposed, and r²SCAN+rVV10, optB88-vdW and RPBE are single points on those structures. optB88-vdW is close kin to rev-vdW-DF2, so their agreement shows little, and RPBE has no dispersion, so it binds large fragments too weakly. A star marks what is adsorbed. Each fragment is alone in its cell on a clean face, where a film that grows is crowded and rough. Energies are electronic, with no zero-point energy unless they say so. The slab is Rh80, with its lowest 48 atoms held, in a cell of 1.16 nm² by 25 Å, with a dipole correction. Its k-mesh is 2×2 shifted for structures and 3×3 for energies, which are extrapolated from a Gaussian smearing of 0.2 eV. Each energy had a search for lower electronic states. rev-vdW-DF2's also tested for a magnet, and the other methods have spin only where it found one. Wavenumbers are with the slab held still, so by the reduced mass the stretch of a bond to one of its atoms is too low, by up to about half where that atom is much the lighter. Reactants and products are each at their lowest found, and apart, from runs that aren't among those timed here. Atoms count as bonded within 1.22 times the sum of their covalent radii plus 0.1 Å, and hollows of different stacking aren't told apart.", "search": "The learned potential PET-MAD began 18 scans and 40 guesses with the bonds half made, and refined the lowest, which it also tried at 24 other places. Another learned potential climbed from 32 copies of the lowest tops. DFT tried 1 of the lowest paths, and a lower one may exist. Moves between sites and conformers are taken to be faster than the step. One calculator jumped between all these structures, which is the likely cause of any warning on its trajectory's energy.", "known_errors": ["Against 15 barriers of small molecules on Ru, Rh, Ir and NiAl, derived from measurements (three are those of functionals that match molecular beams, one of them RPBE), the mean absolute error was 0.41 eV (46% of the mean size) in rev-vdW-DF2, 0.50 (55%) in r²SCAN+rVV10, 0.35 (39%) in optB88-vdW and 0.16 (18%) in RPBE. On average rev-vdW-DF2 put the 7 from the gas 0.56 eV (77%) too low, the 5 splittings on the surface 0.29 eV (31%) too low and the 3 recombinations 0.28 eV (22%) too high. In rev-vdW-DF2, 29 differences between them of over 0.2 eV (0.87 on average) were 58% off, and 86% had the right sign. So rev-vdW-DF2 missed our pass mark (0.2 eV and 25%, with differences under 50% off and 85% right in sign). RPBE met it. Trends between faces are barely tested. No measured case had a halogen, a precursor or a large ligand, or was on Mo or a silicide.", "A random 162 steps were searched again on PET-MAD alone, about three times as hard and from another seed. In rev-vdW-DF2 its top was over 0.1 eV lower (about 14% of a typical barrier) in 24, and that much higher in 11. Only 10 of the lower ones were converged saddles that lead to the products, and those were at most 0.5 eV lower.", "As a test of the program alone, VASP made r²SCAN+rVV10 single points on the same structures for 1099 steps of smaller fragments without spin. Its barriers differed from our DFT code's by a mean 0.004 eV (0.6% of their mean size), and by at most 0.03."], "outcome": "The top is a saddle that was converged on DFT's forces, with a negative curvature along its mode. DFT relaxations from its two sides gave the structures before and after it. Those could stop at 0.05 eV/Å, so either may be a shelf and no true minimum.", "top_above_the_reactants_eV": {"rev-vdW-DF2": 0.54, "r²SCAN+rVV10": 0.53, "optB88-vdW": 0.62, "RPBE": 0.63, "range": "0.10 eV, 17% of their mean size (0.09 eV without RPBE)"}, "reaction_energy_eV": {"rev-vdW-DF2": -0.11, "r²SCAN+rVV10": -0.18, "optB88-vdW": -0.05, "RPBE": -0.03, "range": "0.15 eV, of values near zero (0.13 eV without RPBE)", "signs": "too near zero to tell"}, "rates": {"about": "By transition-state theory, at kT/h over the highest in free energy of the top and the two sides, with no tunnelling, diffusion or count of equivalent paths. Where two fragments meet, a constant is per site, and is to be multiplied by both coverages. The adsorbate's atoms vibrate harmonically on a rigid slab, with imaginary modes and those under 50 cm⁻¹ raised to that, which understates the entropy of what is loosely bound.", "°C": [200, 300, 400], "forward": {"rev-vdW-DF2_zero_point_change_to_the_top_eV": -0.16, "rev-vdW-DF2_prefactor_over_the_top_at_300_°C_per_s": "6.7e+12", "log10_rate_constant_per_s": {"rev-vdW-DF2": [8.7, 9.5, 10.0], "r²SCAN+rVV10": [8.9, 9.6, 10.1], "optB88-vdW": [7.8, 8.7, 9.4], "RPBE": [7.8, 8.7, 9.4], "range": [1.1, 0.9, 0.7], "range_without_RPBE": [1.1, 0.9, 0.7]}}, "backward": {"rev-vdW-DF2_zero_point_change_to_the_top_eV": -0.02, "rev-vdW-DF2_prefactor_over_the_top_at_300_°C_per_s": "4.4e+12", "log10_rate_constant_per_s": {"rev-vdW-DF2": [5.9, 7.1, 7.9], "r²SCAN+rVV10": [5.3, 6.6, 7.5], "optB88-vdW": [5.7, 6.9, 7.8], "RPBE": [5.8, 7.0, 7.9], "range": [0.6, 0.5, 0.4], "range_without_RPBE": [0.6, 0.5, 0.4]}}}, "in_rev-vdW-DF2": {"apart": {"cyclo[CCH2CHCHCCH2CHCH]*": "C to 2 Rh (×2); C to 1 Rh (×4)", "cyclo[CCH2CHCHCCHCHCH]*": "C to 2 Rh (×2); C to 1 Rh (×5)", "H*": "H to 2 Rh"}, "along_the_path": {"before": {"eV_against_the_top_on_the_structures_mesh": -0.52, "parting_C6–H8_Å": 1.1, "bonded": "C to 2 Rh (×2); C to 1 Rh (×4)"}, "top": {"eV_against_the_top_on_the_structures_mesh": 0.0, "parting_C6–H8_Å": 1.57, "bonded": "C to 2 Rh (×2); C to 1 Rh (×5); H to 2 Rh"}, "after": {"eV_against_the_top_on_the_structures_mesh": -0.66, "parting_C6–H8_Å": 3.8, "bonded": "C to 2 Rh (×2); C to 1 Rh (×5); H to 2 Rh"}}, "at_the_top": {"bonds_to_the_slab_Å": {"C1–Rh(s)": [2.03, 2.04], "C2–Rh(s)": [2.2], "C4–Rh(s)": [2.16], "C6–Rh(s)": [2.37], "H8–Rh(s)": [1.79, 1.88], "C9–Rh(s)": [2.01, 2.02], "C10–Rh(s)": [2.2], "C12–Rh(s)": [2.15]}, "own_bonds_Å": {"C1–C2": 1.49, "C2–C4": 1.45, "C4–C6": 1.5, "C6–C9": 1.45, "C9–C10": 1.46, "C10–C12": 1.44, "C1–C14": 1.53, "C12–C14": 1.53}, "bader_charge_e": -0.46, "bader_charges_e": {"C1": -0.19, "C2": -0.09, "C4": -0.07, "C6": -0.03, "C9": -0.19, "C10": -0.1, "C12": -0.07, "C14": 0.04}, "work_function_eV": {"clean": 5.37, "with_it": 4.31}, "d_band_centre_of_the_bonded_atoms_when_clean_eV": -1.69, "largest_move_of_a_slab_atom_Å": 0.23, "wavenumbers_cm-1": "748i 154 179 183 234 318 330 366 396 415 430 481 489 528 600 687 696 709 737 751 824 859 873 885 900 947 973 1007 1033 1091 1110 1143 1163 1223 1230 1247 1278 1313 1335 1359 1387 2853 2913 2929 2956 2967 3033 3037", "structure_Å": "C1 0.00 0.00 1.56; C2 -0.46 -1.36 1.96; H3 0.25 -2.02 2.48; C4 -1.87 -1.66 2.14; H5 -2.13 -2.51 2.78; C6 -2.89 -0.55 2.14; H7 -3.49 -0.48 3.06; H8 -4.03 -1.21 1.31; C9 -2.53 0.68 1.46; C10 -2.26 2.04 1.91; H11 -3.06 2.66 2.35; C12 -0.89 2.33 2.24; H13 -0.70 3.23 2.83; C14 0.05 1.16 2.56; H15 1.08 1.54 2.62; H16 -0.21 0.80 3.58; Rh(s) -1.24 0.26 -0.04; Rh(s) 1.39 0.16 0.08; Rh(s) -1.28 -2.43 0.21; Rh(s) -4.01 0.19 0.19; Rh(s) -4.00 -2.55 0.00; Rh(s) -1.20 2.91 0.19"}}, "run_times": ["a search for a fragment's poses with the learned potential PET-MAD (96 atoms): 851 s on 16 vCPUs (Intel Xeon).", "a search for a step's saddles with the learned potential PET-MAD (96 atoms): 3,788 s on 16 vCPUs (Intel Xeon).", "rev-vdW-DF2 search for a saddle and its ends in our DFT code, with the learned potential PET-MAD choosing the steps (96 atoms): 2,121 s on 16 vCPUs (Intel Xeon).", "rev-vdW-DF2 relaxation of a slab in our DFT code (80 atoms): 67 s on 16 vCPUs (Intel Xeon).", "rev-vdW-DF2 single point on a slab in our DFT code, with a search for lower electronic states, 3 runs (80 to 96 atoms): 36 to 509 s each on 16 vCPUs (AMD EPYC).", "r²SCAN+rVV10 single point on a slab in our DFT code, with a search for lower electronic states, 2 runs (80 to 96 atoms): 157 to 308 s each on 16 vCPUs (AMD EPYC).", "optB88-vdW single point on a slab in our DFT code, with a search for lower electronic states, 2 runs (80 to 96 atoms): 129 to 173 s each on 16 vCPUs (Intel Xeon).", "RPBE single point on a slab in our DFT code, with a search for lower electronic states, 2 runs (80 to 96 atoms): 151 to 153 s each on 16 vCPUs (Intel Xeon).", "searches for saddles and their ends with a learned potential, and not DFT (96 atoms): 12 s on one shared H100.", "rev-vdW-DF2 force constants of an adsorbate by finite differences in our DFT code, 3 runs (96 atoms): 722 to 2,252 s each on 16 vCPUs (AMD EPYC, Intel Xeon)."]}